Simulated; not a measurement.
{"formula": "Bi4Si3O12", "space_group": "I-43d", "property": "relaxed structure and ground state", "method": {"name": "BLYP", "program": "dft", "in_general": "The crystal is relaxed with density functional theory in a plane-wave PAW code, using BLYP, a GGA functional, with spin. DFT starts from a learned potential's guess (PET-MAD or PET-OMat) where that lies near the starting structure, and from the starting structure too where the guess goes far. A few collinear magnetic orders are tried wherever a moment survives, and the relaxation keeps the starting symmetry unless such an order lowers it. All this is at 0 K, for perfectly ordered crystals, without zero-point energy, spin–orbit coupling, a Hubbard U or long-range dispersion forces.", "caveats": ["Spin–orbit coupling, which is left out, may narrow this gap. In our tests on 266 insulators with bismuth, pooled over methods from PBE and r²SCAN to hybrids and G₀W₀, it took 0.45 eV off the gap in the median, and up to 1.7."]}, "values": {"volume_Å3_per_atom": 15.73, "density_g_per_cm3": 6.18, "formation_energy_eV_per_atom": -2.047, "band_gap_eV": 3.85, "least_direct_gap_eV": 3.95, "magnetic_order": "none"}, "structure": {"cell": {"a": 10.612}, "sites": [["Bi", "16c", 0.0889, 0.0889, 0.0889], ["Si", "12a", 0.375, 0, 0.25], ["O", "48e", 0.0401, 0.1166, 0.6917]], "relaxed_in": "BLYP", "starting_structure": "a measured one from the Crystallography Open Database", "before_relaxation": {"space_group": "I-43d", "cell": {"a": 10.287}, "sites": [["Bi", "16c", 0.0849, 0.0849, 0.0849], ["Si", "12a", 0.375, 0, 0.25], ["O", "48e", 0.0389, 0.119, 0.691]]}}, "measured": ["Measured at an unlisted temperature: a = 10.287 Å (Zeitschrift für Kristallographie 212, 48, 1997; COD 9011510). The relaxed volume is 9.8% larger. In the measured cell, the relaxed fractional coordinates put every atom within 0.08 Å of its measured place."], "notes_on_the_results": {"notes": ["Relaxed Bi₄Si₃O₁₂: space group I-43d, 38 atoms in the primitive cell, 15.73 Å³ per atom, 6.18 g/cm³", "Neighbours: Bi has 6 O (3 at 2.21 and 3 at 2.71 Å) [BiO₃ trigonal pyramid]. Si has 4 O at 1.65 Å [SiO₄ tetrahedron, angles 107 to 114°]. O has 1 Si at 1.65 Å and 2 Bi at 2.21 and 2.71 Å. The shortest Bi–Si distance is 3.61 Å and Bi–Bi 3.91 Å.", "Formation energy: −2.047 eV per atom, from rhombohedral Bi (space group R-3m), Si (space group Fd-3m) and O₂ molecules.", "Magnetism: no moments survive from a start with parallel spins.", "Band gap (BLYP): 3.85 eV, indirect, from H to a point near k = (0.5, 0, 0). At their nearest, the two edges' k-points lie 0.30 Å⁻¹ apart. The least direct gap is 3.95 eV, at a point near k = (0.67, 0, 0). Spin–orbit coupling, which is left out, may narrow this gap. In our tests on 266 insulators with bismuth, pooled over methods from PBE and r²SCAN to hybrids and G₀W₀, it took 0.45 eV off the gap in the median, and up to 1.7. Here k is in the reciprocal axes of the conventional cell."]}, "run_times": {"this_calculation": ["The learned potential PET-MAD, first guess at the structure, which DFT may not use (38 atoms): 10 s on 4 vCPUs (AMD EPYC).", "BLYP single point, 2 runs (38 atoms): 17 s (4×4×4 k-mesh) and 31 s (3×3×3 k-mesh, spin-polarised) on 4 vCPUs (AMD EPYC).", "BLYP relaxation (38 atoms, 3×3×3 k-mesh, 9 steps): 1.9 min on 4 vCPUs (AMD EPYC).", "BLYP single point with band energies, 4 runs (38 atoms, 3×3×3 k-mesh): from 15 s (bands at 19 k-points) to 50 s (bands at 29 k-points) on 16 vCPUs, summing to 1.7 min.", "BLYP single point with band energies (38 atoms, 3×3×3 k-mesh, bands at 4 k-points): 19 s on 4 vCPUs (AMD EPYC).", "Together these used 40 vCPU-minutes."]}}